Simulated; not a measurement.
{"formula": "C12H17BrO2", "space_group": "P-1", "property": "effective masses", "method": {"name": "r²SCAN+rVV10 without spin–orbit coupling or phonons, as the bare bands' conductivity masses, averaged over each edge's carriers at 300 K", "program": "The DFT code and BoltzTraP2 26.3.1"}, "notes": ["A carrier's mass is the harmonic mean over directions.", "The distance to the next band is the least at one k-point, among the states within 0.1 eV of the edge.", "A density-of-states mass gives the effective density of states at 300 K, and can lie under the conductivity mass where a band isn't parabolic.", "Values are capped at 50 mₑ. A heavier mass is only rough, and the interpolation's noise can make it far too light.", "Coordinates of k are in the reciprocal axes of the conventional cell.", "The remaining notes are on the crystal's structure and ground state.", "In a crystal of molecules, the gap in r²SCAN+rVV10 was typically 35 to 45% narrower than by G₀W₀ in our tests."], "structure": {"cell": {"a": 5.465, "b": 7.194, "c": 14.385, "alpha": 89.11, "beta": 87.83, "gamma": 78.79}, "sites": [["C", "2i", 0.0168, 0.3066, 0.2592], ["C", "2i", 0.0546, 0.6731, 0.8436], ["C", "2i", 0.0915, 0.1469, 0.1076], ["C", "2i", 0.2212, 0.6286, 0.4552], ["C", "2i", 0.2214, 0.9579, 0.3989], ["C", "2i", 0.2248, 0.0242, 0.1857], ["C", "2i", 0.2732, 0.1722, 0.2556], ["C", "2i", 0.358, 0.096, 0.3496], ["C", "2i", 0.3685, 0.7518, 0.3975], ["C", "2i", 0.4211, 0.6669, 0.299], ["C", "2i", 0.4192, 0.2291, 0.7617], ["C", "2i", 0.4613, 0.8884, 0.1573], ["H", "2i", -0.0288, 0.0708, 0.0708], ["H", "2i", 0.0024, 0.5461, 0.8745], ["H", "2i", 0.0218, 0.4416, 0.2915], ["H", "2i", 0.0354, 0.6387, 0.4274], ["H", "2i", 0.0369, 0.963, 0.3708], ["H", "2i", 0.1163, 0.7605, 0.7003], ["H", "2i", 0.0937, 0.9441, 0.2186], ["H", "2i", 0.1994, 0.9997, 0.4719], ["H", "2i", 0.2001, 0.675, 0.5274], ["H", "2i", 0.256, 0.6576, 0.8505], ["H", "2i", 0.2284, 0.1833, 0.0565], ["H", "2i", 0.2452, 0.6623, 0.2666], ["H", "2i", 0.315, 0.4801, 0.4534], ["H", "2i", 0.4149, 0.2475, 0.2261], ["H", "2i", 0.4014, 0.0421, 0.8788], ["H", "2i", 0.4519, 0.2488, 0.5711], ["H", "2i", 0.5242, 0.5214, 0.3074], ["O", "2i", 0.2022, 0.23, 0.7454], ["O", "2i", 0.4659, 0.8548, 0.6147], ["Br", "2i", 0.3899, 0.7017, 0.0667]], "relaxed_in": "r²SCAN+rVV10", "starting_structure": "a measured one from the Crystallography Open Database"}, "values": {"electron_mass_mₑ": 18, "electron_masses_by_direction_mₑ": {"at 20° from [1−1−1]": 9.4, "at 12° from [1−11]": 20, "at 19° from [110]": "over 50"}, "electron_density_of_states_mass_mₑ": 12, "effective_density_of_conduction_states_at_300_K_per_cm3": 9.8e+20, "conduction_bottom_at": "near k = (0.43, 0.02, 0.33)", "distance_to_the_next_conduction_band_eV": 0.04, "hole_mass_mₑ": 38, "hole_masses_by_direction_mₑ": {"at 32° from the normal to the bc plane": 28, "at 19° from b": 30, "at 13° from [1−1−1]": "over 50"}, "hole_density_of_states_mass_mₑ": 11, "effective_density_of_valence_states_at_300_K_per_cm3": 9.7e+20, "valence_top_at": "zone-boundary point k = (0.5, 0, 0)", "distance_to_the_next_valence_band_eV": 0.11}, "ground_state": {"method": "r²SCAN+rVV10", "program": "dft", "energy_above_hull_meV_per_atom": 139, "magnetic_order": "none"}, "notes_on_the_results": {"notes": ["Electrons, whose edge lies at a point near k = (0.43, 0.02, 0.33): 9.40 mₑ at 20° from [1−1−1], 19.9 at 12° from [1−11] and 77 at 19° from [110], with a harmonic mean of 17.7. Their density-of-states mass, with all bands and valleys, is 11.5 mₑ. At the edge's own wavevector, the next band lies 0.11 eV higher. Among the states within 0.1 eV of the edge, that vertical distance falls to about 0.04 eV.", "The valence band comes within 0.02 eV of its top at a point near k = (0.43, 0.02, 0.33) too.", "Holes, whose edge lies at the zone-boundary point k = (0.5, 0, 0): 27.9 mₑ at 32° from the normal to the bc plane, 30.2 at 19° from b and 110 at 13° from [1−1−1], with a harmonic mean of 38.5. Their band comes within 0.02 eV of that edge at a point near k = (0.43, 0.02, 0.33), where the gap counts as direct. Their density-of-states mass, with all bands and valleys, is 11.4 mₑ. At the edge's own wavevector, the next band lies 0.13 eV lower. Among the states within 0.1 eV of the edge, that vertical distance falls to about 0.11 eV.", "The remaining notes are on the crystal's structure and ground state.", "Its volume ends 8% smaller than in the measured structure from which it began. The calculation leaves out thermal and zero-point expansion."], "on_the_method": {"known_error": "We have no test on crystals of molecules or on bands as narrow as its electrons' and holes', whose masses depend strongly on the functional, and whose real carriers often hop as small polarons."}}, "run_times": {"this_property": ["r²SCAN+rVV10 single point with band energies, 4 runs (64 atoms, 24 k-points): from 22 s (bands at 163 k-points) to 48 s (bands at 320 k-points) on 16 vCPUs (AMD EPYC), summing to 2.3 min.", "BoltzTraP2, band interpolation and Boltzmann transport (64 atoms, 6 bands, 193 irreducible k-points): 3 s on 4 vCPUs (AMD EPYC).", "Together these used 36 vCPU-minutes."]}}